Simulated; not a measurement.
{"material": "amorphous Hf₀.₈Pr₀.₂O₁.₆₃N₀.₁₈ on AlGaAs₂", "family": "amorphous insulators on silicon, germanium and other cubic channels", "design": {"channel": "AlGaAs2", "host": "Hf", "guest": "Pr", "share": 0.2, "nitrogen": 0.1}, "what": "one periodic stack of amorphous Hf₀.₈Pr₀.₂O₁.₆₃N₀.₁₈ and AlGaAs₂(001), with two interfaces", "formula": "Al24Ga24Hf36Pr9As40N9O84", "method": "A stack is periodic, with two abrupt interfaces on AlGaAs₂(001), and has no native oxide, interlayer, hydrogen or fixed charge. Both of the channel's faces end in Al and Ga. The insulator has just enough extra anions to take the electrons of the faces' cut bonds. The channel is an unstrained, ordered cell of eight atoms, and not a random alloy. The insulator was melted and quenched between the faces by the learned potential PET-MAD, with every mass set to 25 u, under restraints that keep the channel whole, its back bonds free of anions, the anions apart and the film unpolarised. Then r²SCAN relaxed it for up to about eight steps at one k-point, with the channel's inner planes held, and lined up the two sides by the potentials at their atoms. The insulator's edges are medians over 6 cells of the glass alone, which PET-MAD quenched and r²SCAN relaxed. They are from PBE0 with 1/ε∞ of exact exchange, in one snapshot of PET-MAD's zero-point and 300 K vibrations. The channel's edges are HSE06's at r²SCAN's lattice, with the valence edge raised as spin–orbit coupling raises r²SCAN's. The code is our DFT code, but for the channel's lattice and spin–orbit shift and the glass's ε∞, which are VASP's.", "check_against_measurements": {"summary": "This method failed its check, against internal photoemission from one group on 12 channels and photoemission from seven groups on silicon. Between channels, a change in the insulator's conduction edge over the channel's valence edge was 0.68 eV off (root mean square), where 0.5 was allowed and predicting no change gives 0.70. A change of insulator was 0.69 eV off for electrons, against 0.64, and 0.87 for holes, against 0.92. Without silica, both were about twice as far off as predicting no change. Against internal photoemission, the conduction edges of insulators other than silica lay 0.5 eV too low on silicon, on average, and 0.5 eV too high on germanium. Barriers for holes were 0.7 eV too high on average, and Al₂O₃'s and HfO₂'s on silicon 0.9 to 2.3 eV too high. Nine of the alloy channels weren't compared, SiGe among them. The channel's gap, which the barrier for electrons subtracts, is unchecked, as are the density, the permittivity and the bonds.", "properties": {}}, "known_limit": "Where our DFT code holds a lanthanide's 4f shell in the core, it uses pslibrary's PAW files with an added f projector. That projector was set by agreement with VASP, so a repeat in VASP isn't wholly independent.", "caveats": ["The potential feels no long-range field, and it sets where the ions near the interface end up, and so the interface's dipole. Melting eight pairs again in r²SCAN moved their mean barriers by up to 0.7 eV, and the standard errors leave that out.", "A stack has a gap if r²SCAN gives it over 0.3 eV at its one k-point. The others are averaged in, and the mean is unsound if they are the majority.", "The learned potential treated Pr as La. DFT has Pr with its 4f shell in the core, so the edges leave out any 4f levels.", "By our own rule, a cell is partly crystallised if its cations' strongest Bragg peak is over half a perfect crystal's. Glassy ones have 0.15 to 0.4 of it, and some lie between.", "The hybrid's gaps of these glasses can miss those of real films by about 2 eV either way. Silica's is 9.9 eV against a measured 8.9 (Afanas'ev and Stesmans, 2000)."], "this_stack": {"electron_barrier_ev": 1.202, "hole_barrier_ev": 2.255, "r2scan_gap_at_one_k_point_ev": 1.93}, "mean_of_all_stacks": {"electron_barrier_ev": 1.237, "hole_barrier_ev": 2.22, "percent_with_a_gap": 100.0}, "partly_crystallised": false, "strongest_bragg_peak_of_the_cations": 0.269, "mean_atom_of_the_channel_faces": {"bonds_to_insulator_anions": 2.0, "bonds_to_insulator_cations": 0.0, "bonds_along_the_face": 0.0, "share_with_under_four_bonds": 0.0}, "largest_force_left_ev_angstrom": 0.048, "quench_ps": 13.8, "structure_from_learned_potential": {"lattice_angstrom": [[11.347, 0.0, 0.0], [0.0, 11.347, 0.0], [0.0, 0.0, 31.675]], "sites_fractional": [["Al", 0.0335, 0.0231, 0.4479], ["Ga", 0.2097, 0.2568, 0.4559], ["Al", 0.0076, 0.5113, 0.4467], ["Ga", 0.3208, 0.8021, 0.4528], ["Al", 0.5115, 0.0066, 0.4454], ["Ga", 0.7227, 0.2135, 0.4295], ["Al", 0.5161, 0.5138, 0.4485], ["Ga", 0.7248, 0.7107, 0.447], ["As", 0.1161, 0.3753, 0.402], ["As", 0.3718, 0.1411, 0.4085], ["As", 0.1441, 0.8762, 0.4077], ["As", 0.3845, 0.6334, 0.4039], ["As", 0.6168, 0.3757, 0.3985], ["As", 0.8838, 0.1087, 0.3992], ["As", 0.6246, 0.8662, 0.4024], ["As", 0.8814, 0.6323, 0.4016], ["Al", 0.9979, 0.2482, 0.3566], ["Ga", 0.2558, 0.0079, 0.361], ["Al", 0.0102, 0.7592, 0.3596], ["Ga", 0.2534, 0.504, 0.3599], ["Al", 0.4919, 0.247, 0.3575], ["Ga", 0.7476, 0.9888, 0.3571], ["Al", 0.5012, 0.7504, 0.3564], ["Ga", 0.7541, 0.5025, 0.3578], ["As", 0.1246, 0.125, 0.3135], ["As", 0.3754, 0.375, 0.3135], ["As", 0.1246, 0.625, 0.3135], ["As", 0.3754, 0.875, 0.3135], ["As", 0.6246, 0.125, 0.3135], ["As", 0.8754, 0.375, 0.3135], ["As", 0.6246, 0.625, 0.3135], ["As", 0.8754, 0.875, 0.3135], ["Al", 0.0, 0.0, 0.2687], ["Ga", 0.25, 0.25, 0.2687], ["Al", 0.0, 0.5, 0.2687], ["Ga", 0.25, 0.75, 0.2687], ["Al", 0.5, 0.0, 0.2687], ["Ga", 0.75, 0.25, 0.2687], ["Al", 0.5, 0.5, 0.2687], ["Ga", 0.75, 0.75, 0.2687], ["As", 0.1246, 0.375, 0.2239], ["As", 0.3754, 0.125, 0.2239], ["As", 0.1246, 0.875, 0.2239], ["As", 0.3754, 0.625, 0.2239], ["As", 0.6246, 0.375, 0.2239], ["As", 0.8754, 0.125, 0.2239], ["As", 0.6246, 0.875, 0.2239], ["As", 0.8754, 0.625, 0.2239], ["Al", 0.0, 0.25, 0.1791], ["Ga", 0.25, 0.0, 0.1791], ["Al", 0.0, 0.75, 0.1791], ["Ga", 0.25, 0.5, 0.1791], ["Al", 0.5, 0.25, 0.1791], ["Ga", 0.75, 0.0, 0.1791], ["Al", 0.5, 0.75, 0.1791], ["Ga", 0.75, 0.5, 0.1791], ["As", 0.1246, 0.125, 0.1343], ["As", 0.3754, 0.375, 0.1343], ["As", 0.1246, 0.625, 0.1343], ["As", 0.3754, 0.875, 0.1343], ["As", 0.6246, 0.125, 0.1343], ["As", 0.8754, 0.375, 0.1343], ["As", 0.6246, 0.625, 0.1343], ["As", 0.8754, 0.875, 0.1343], ["Al", 0.0003, 0.9924, 0.0873], ["Ga", 0.2548, 0.25, 0.09], ["Al", 0.0034, 0.4968, 0.0898], ["Ga", 0.2454, 0.7578, 0.089], ["Al", 0.4963, 0.0007, 0.0887], ["Ga", 0.7489, 0.2465, 0.0874], ["Al", 0.5067, 0.4911, 0.0895], ["Ga", 0.7506, 0.7498, 0.0877], ["As", 0.1294, 0.3691, 0.0454], ["As", 0.3723, 0.1274, 0.0415], ["As", 0.1219, 0.8748, 0.037], ["As", 0.3739, 0.6209, 0.0525], ["As", 0.6225, 0.3683, 0.0387], ["As", 0.8689, 0.1112, 0.0433], ["As", 0.6145, 0.871, 0.0431], ["As", 0.8818, 0.6192, 0.0435], ["Al", 0.9984, 0.243, 0.0034], ["Ga", 0.2187, 0.0426, 0.9947], ["Al", 0.028, 0.707, 0.9954], ["Ga", 0.2442, 0.5164, 0.0062], ["Al", 0.5123, 0.2192, 0.9916], ["Ga", 0.7207, 0.0081, 0.9976], ["Al", 0.4806, 0.7381, 0.0027], ["Ga", 0.7983, 0.458, 0.001], ["O", 0.2958, 0.0331, 0.9429], ["O", 0.1785, 0.1496, 0.8707], ["O", 0.3023, 0.7545, 0.7576], ["O", 0.7055, 0.9938, 0.8423], ["O", 0.7745, 0.5228, 0.5555], ["N", 0.7855, 0.0371, 0.5528], ["O", 0.4105, 0.4952, 0.7762], ["Hf", 0.8693, 0.885, 0.5324], ["O", 0.6849, 0.2783, 0.892], ["Pr", 0.3611, 0.2482, 0.8863], ["O", 0.0055, 0.9731, 0.5806], ["Hf", 0.9668, 0.1699, 0.7873], ["Hf", 0.735, 0.435, 0.5025], ["O", 0.5158, 0.4088, 0.8584], ["O", 0.4965, 0.767, 0.8183], ["O", 0.8056, 0.2638, 0.5599], ["Hf", 0.6652, 0.9821, 0.6031], ["O", 0.5599, 0.0944, 0.6351], ["O", 0.7312, 0.9482, 0.9416], ["Hf", 0.7308, 0.6329, 0.7548], ["O", 0.7729, 0.7134, 0.6953], ["Hf", 0.3383, 0.7363, 0.5974], ["Hf", 0.143, 0.0431, 0.537], ["O", 0.6829, 0.094, 0.7219], ["O", 0.0881, 0.1447, 0.9709], ["O", 0.6595, 0.5273, 0.8029], ["Hf", 0.014, 0.4416, 0.7507], ["O", 0.4071, 0.6044, 0.5648], ["Hf", 0.8668, 0.9007, 0.8218], ["Pr", 0.3133, 0.5842, 0.7145], ["O", 0.5323, 0.9829, 0.7811], ["O", 0.8004, 0.7815, 0.7802], ["O", 0.9649, 0.0642, 0.8436], ["N", 0.312, 0.1173, 0.534], ["O", 0.4203, 0.4349, 0.6901], ["O", 0.2996, 0.7086, 0.4985], ["Hf", 0.0018, 0.5748, 0.5364], ["Pr", 0.7141, 0.7376, 0.9279], ["Hf", 0.6889, 0.3661, 0.8337], ["Pr", 0.7745, 0.2819, 0.6934], ["Hf", 0.2271, 0.573, 0.9132], ["O", 0.7612, 0.7938, 0.4964], ["O", 0.8496, 0.4317, 0.8593], ["O", 0.1099, 0.5702, 0.4829], ["O", 0.5853, 0.318, 0.5269], ["Hf", 0.4642, 0.8193, 0.7572], ["O", 0.1728, 0.3975, 0.6309], ["Hf", 0.6761, 0.1041, 0.7872], ["Hf", 0.0744, 0.5334, 0.6394], ["O", 0.5804, 0.2572, 0.7929], ["Hf", 0.0211, 0.7848, 0.8978], ["N", 0.8979, 0.3428, 0.9791], ["N", 0.6462, 0.633, 0.6244], ["O", 0.8517, 0.1477, 0.918], ["N", 0.23, 0.3462, 0.5067], ["O", 0.8893, 0.5114, 0.6503], ["Hf", 0.9053, 0.1326, 0.5921], ["Pr", 0.5437, 0.4785, 0.9367], ["Hf", 0.824, 0.3992, 0.6024], ["O", 0.0592, 0.6077, 0.88], ["O", 0.9448, 0.7561, 0.9522], ["O", 0.9947, 0.9694, 0.4974], ["O", 0.6224, 0.1273, 0.9693], ["Pr", 0.4982, 0.4541, 0.6247], ["N", 0.4236, 0.9125, 0.4803], ["Hf", 0.8406, 0.3408, 0.9188], ["O", 0.202, 0.4213, 0.8813], ["Hf", 0.039, 0.4377, 0.854], ["O", 0.6233, 0.1075, 0.4638], ["O", 0.4907, 0.8416, 0.5853], ["O", 0.17, 0.5409, 0.561], ["Hf", 0.497, 0.3621, 0.7435], ["O", 0.5041, 0.8633, 0.9021], ["Hf", 0.2824, 0.5451, 0.5113], ["O", 0.5757, 0.6568, 0.9721], ["O", 0.8653, 0.5191, 0.7493], ["Hf", 0.1632, 0.3444, 0.571], ["Hf", 0.6808, 0.0935, 0.908], ["Hf", 0.3963, 0.2819, 0.5247], ["O", 0.4558, 0.2032, 0.7172], ["O", 0.9072, 0.2674, 0.6344], ["O", 0.2084, 0.7596, 0.9023], ["O", 0.9755, 0.6445, 0.5989], ["O", 0.8565, 0.8023, 0.8732], ["O", 0.9498, 0.8202, 0.6489], ["Hf", 0.1476, 0.0037, 0.8365], ["Hf", 0.5019, 0.5795, 0.8343], ["O", 0.0768, 0.9541, 0.902], ["Pr", 0.2072, 0.6959, 0.8185], ["O", 0.9539, 0.2736, 0.7324], ["O", 0.4577, 0.8988, 0.6993], ["O", 0.1042, 0.5222, 0.703], ["O", 0.6759, 0.3602, 0.6319], ["Hf", 0.5005, 0.9377, 0.846], ["O", 0.5578, 0.0564, 0.5511], ["O", 0.8094, 0.051, 0.6374], ["O", 0.0509, 0.8431, 0.8273], ["O", 0.0387, 0.3257, 0.8045], ["O", 0.772, 0.8112, 0.5842], ["O", 0.0069, 0.3049, 0.8968], ["O", 0.1291, 0.1225, 0.4735], ["O", 0.5183, 0.0991, 0.8747], ["O", 0.5991, 0.6197, 0.8839], ["O", 0.9041, 0.4876, 0.4883], ["Hf", 0.0662, 0.8085, 0.5983], ["O", 0.7509, 0.4923, 0.9433], ["O", 0.1353, 0.6104, 0.9735], ["O", 0.3676, 0.8041, 0.9751], ["O", 0.4102, 0.6777, 0.6525], ["O", 0.096, 0.5377, 0.7968], ["O", 0.1809, 0.69, 0.6302], ["O", 0.7786, 0.2728, 0.4799], ["O", 0.8488, 0.0258, 0.771], ["Hf", 0.4041, 0.9641, 0.5414], ["O", 0.6625, 0.891, 0.6599], ["Hf", 0.336, 0.8762, 0.9222], ["Hf", 0.8201, 0.681, 0.6349], ["Hf", 0.0289, 0.1274, 0.909], ["Pr", 0.6196, 0.6921, 0.5499], ["O", 0.4502, 0.2837, 0.9469], ["N", 0.2366, 0.8836, 0.5697], ["Hf", 0.572, 0.7405, 0.6705], ["Pr", 0.8347, 0.9226, 0.6988], ["O", 0.6493, 0.4111, 0.7236], ["O", 0.7947, 0.2317, 0.8064], ["O", 0.0022, 0.7596, 0.5384], ["O", 0.345, 0.606, 0.8653], ["O", 0.1141, 0.0718, 0.7808], ["O", 0.355, 0.349, 0.5785], ["O", 0.9948, 0.4233, 0.5734], ["O", 0.3192, 0.937, 0.8473], ["N", 0.647, 0.5764, 0.4749], ["Hf", 0.684, 0.1642, 0.5231], ["N", 0.5602, 0.6881, 0.7324], ["Hf", 0.5261, 0.0621, 0.6935], ["O", 0.0765, 0.1843, 0.5683], ["O", 0.4239, 0.452, 0.487], ["O", 0.3332, 0.5013, 0.9557]]}, "structure_after_r2scan": {"lattice_angstrom": [[11.347, 0.0, 0.0], [0.0, 11.347, 0.0], [0.0, 0.0, 31.675]], "sites_fractional": [["Al", 0.0363, 0.0289, 0.4501], ["Ga", 0.2117, 0.2631, 0.4598], ["Al", 0.0249, 0.5307, 0.4462], ["Ga", 0.324, 0.8005, 0.4606], ["Al", 0.5114, 0.0102, 0.4491], ["Ga", 0.7164, 0.2162, 0.4334], ["Al", 0.5256, 0.5061, 0.4481], ["Ga", 0.7238, 0.7231, 0.4471], ["As", 0.1175, 0.3775, 0.4042], ["As", 0.3716, 0.1432, 0.4106], ["As", 0.1461, 0.8766, 0.4111], ["As", 0.3828, 0.6321, 0.409], ["As", 0.6207, 0.3748, 0.3968], ["As", 0.8814, 0.1146, 0.4029], ["As", 0.6228, 0.8728, 0.4031], ["As", 0.8823, 0.6379, 0.4024], ["Al", 0.9976, 0.2494, 0.3579], ["Ga", 0.2563, 0.0071, 0.3623], ["Al", 0.0123, 0.7619, 0.36], ["Ga", 0.254, 0.5043, 0.3607], ["Al", 0.4909, 0.2459, 0.3577], ["Ga", 0.7502, 0.9928, 0.3577], ["Al", 0.4997, 0.7503, 0.3583], ["Ga", 0.7576, 0.5046, 0.3575], ["As", 0.1246, 0.125, 0.3135], ["As", 0.3754, 0.375, 0.3135], ["As", 0.1246, 0.625, 0.3135], ["As", 0.3754, 0.875, 0.3135], ["As", 0.6246, 0.125, 0.3135], ["As", 0.8754, 0.375, 0.3135], ["As", 0.6246, 0.625, 0.3135], ["As", 0.8754, 0.875, 0.3135], ["Al", 0.0, 0.0, 0.2687], ["Ga", 0.25, 0.25, 0.2687], ["Al", 0.0, 0.5, 0.2687], ["Ga", 0.25, 0.75, 0.2687], ["Al", 0.5, 0.0, 0.2687], ["Ga", 0.75, 0.25, 0.2687], ["Al", 0.5, 0.5, 0.2687], ["Ga", 0.75, 0.75, 0.2687], ["As", 0.1246, 0.375, 0.2239], ["As", 0.3754, 0.125, 0.2239], ["As", 0.1246, 0.875, 0.2239], ["As", 0.3754, 0.625, 0.2239], ["As", 0.6246, 0.375, 0.2239], ["As", 0.8754, 0.125, 0.2239], ["As", 0.6246, 0.875, 0.2239], ["As", 0.8754, 0.625, 0.2239], ["Al", 0.0, 0.25, 0.1791], ["Ga", 0.25, 0.0, 0.1791], ["Al", 0.0, 0.75, 0.1791], ["Ga", 0.25, 0.5, 0.1791], ["Al", 0.5, 0.25, 0.1791], ["Ga", 0.75, 0.0, 0.1791], ["Al", 0.5, 0.75, 0.1791], ["Ga", 0.75, 0.5, 0.1791], ["As", 0.1246, 0.125, 0.1343], ["As", 0.3754, 0.375, 0.1343], ["As", 0.1246, 0.625, 0.1343], ["As", 0.3754, 0.875, 0.1343], ["As", 0.6246, 0.125, 0.1343], ["As", 0.8754, 0.375, 0.1343], ["As", 0.6246, 0.625, 0.1343], ["As", 0.8754, 0.875, 0.1343], ["Al", 0.9974, 0.9944, 0.087], ["Ga", 0.2527, 0.2522, 0.0897], ["Al", 0.0023, 0.4979, 0.0893], ["Ga", 0.2424, 0.7606, 0.0891], ["Al", 0.494, 0.0028, 0.0884], ["Ga", 0.7471, 0.248, 0.0875], ["Al", 0.5042, 0.4934, 0.0894], ["Ga", 0.7495, 0.7514, 0.0881], ["As", 0.1294, 0.3728, 0.0444], ["As", 0.3682, 0.1284, 0.0415], ["As", 0.1183, 0.8759, 0.0367], ["As", 0.3715, 0.6245, 0.0528], ["As", 0.6195, 0.37, 0.0394], ["As", 0.865, 0.1133, 0.0432], ["As", 0.6142, 0.8736, 0.0438], ["As", 0.8772, 0.6203, 0.044], ["Al", 0.9934, 0.2478, 0.0038], ["Ga", 0.2117, 0.0457, 0.9946], ["Al", 0.02, 0.7087, 0.9954], ["Ga", 0.2426, 0.5236, 0.0052], ["Al", 0.5067, 0.2256, 0.9924], ["Ga", 0.7148, 0.0125, 0.9968], ["Al", 0.4804, 0.7417, 0.0036], ["Ga", 0.7914, 0.4619, 0.0012], ["O", 0.29, 0.0345, 0.9435], ["O", 0.1734, 0.1543, 0.8725], ["O", 0.2985, 0.7442, 0.7549], ["O", 0.6986, 0.0014, 0.8423], ["O", 0.754, 0.5216, 0.5557], ["N", 0.7894, 0.0466, 0.5569], ["O", 0.4064, 0.4947, 0.7744], ["Hf", 0.8658, 0.8929, 0.5335], ["O", 0.6735, 0.2855, 0.8923], ["Pr", 0.3578, 0.2556, 0.886], ["O", 0.0058, 0.9833, 0.5827], ["Hf", 0.9599, 0.177, 0.7869], ["Hf", 0.7608, 0.4608, 0.4987], ["O", 0.4994, 0.4139, 0.8597], ["O", 0.4931, 0.7674, 0.8148], ["O", 0.815, 0.2703, 0.5607], ["Hf", 0.6774, 0.988, 0.6075], ["O", 0.5687, 0.0962, 0.6416], ["O", 0.7182, 0.9516, 0.9408], ["Hf", 0.7248, 0.6442, 0.7543], ["O", 0.7965, 0.711, 0.7004], ["Hf", 0.317, 0.7093, 0.5878], ["Hf", 0.1435, 0.0436, 0.5395], ["O", 0.6744, 0.089, 0.7235], ["O", 0.081, 0.1477, 0.9715], ["O", 0.6461, 0.5293, 0.8016], ["Hf", 0.0015, 0.4473, 0.7523], ["O", 0.4257, 0.5756, 0.5613], ["Hf", 0.8594, 0.9104, 0.8229], ["Pr", 0.3088, 0.5738, 0.7102], ["O", 0.5234, 0.9835, 0.7789], ["O", 0.7868, 0.7956, 0.7805], ["O", 0.9578, 0.072, 0.8441], ["N", 0.3153, 0.1078, 0.5373], ["O", 0.4268, 0.4261, 0.689], ["O", 0.3218, 0.7162, 0.5118], ["Hf", 0.0286, 0.5971, 0.5376], ["Pr", 0.703, 0.743, 0.925], ["Hf", 0.6809, 0.3707, 0.833], ["Pr", 0.7721, 0.259, 0.6887], ["Hf", 0.2201, 0.58, 0.912], ["O", 0.7581, 0.802, 0.4975], ["O", 0.8408, 0.4363, 0.8598], ["O", 0.1333, 0.5843, 0.4814], ["O", 0.5629, 0.2889, 0.5466], ["Hf", 0.4576, 0.8152, 0.7536], ["O", 0.1729, 0.4221, 0.6338], ["Hf", 0.6673, 0.11, 0.7881], ["Hf", 0.0632, 0.5479, 0.6431], ["O", 0.5677, 0.2558, 0.7972], ["Hf", 0.0132, 0.7907, 0.8984], ["N", 0.8919, 0.3466, 0.9797], ["N", 0.6432, 0.6356, 0.6255], ["O", 0.8417, 0.1527, 0.9184], ["N", 0.2299, 0.3545, 0.5117], ["O", 0.8821, 0.5236, 0.6503], ["Hf", 0.9112, 0.1424, 0.5943], ["Pr", 0.5384, 0.4838, 0.9352], ["Hf", 0.8243, 0.4085, 0.6028], ["O", 0.0524, 0.6145, 0.8803], ["O", 0.936, 0.7583, 0.9525], ["O", 0.9931, 0.9784, 0.4995], ["O", 0.6166, 0.133, 0.9702], ["Pr", 0.4989, 0.4475, 0.6215], ["N", 0.4302, 0.9121, 0.4839], ["Hf", 0.8322, 0.3447, 0.9191], ["O", 0.1941, 0.4255, 0.8825], ["Hf", 0.031, 0.4443, 0.8548], ["O", 0.6213, 0.1112, 0.4688], ["O", 0.471, 0.8151, 0.5889], ["O", 0.1942, 0.5677, 0.5612], ["Hf", 0.4934, 0.3581, 0.7432], ["O", 0.499, 0.8634, 0.8995], ["Hf", 0.3039, 0.5394, 0.5082], ["O", 0.5741, 0.6607, 0.9726], ["O", 0.8563, 0.5279, 0.7557], ["Hf", 0.1617, 0.3521, 0.5759], ["Hf", 0.6698, 0.099, 0.9077], ["Hf", 0.3908, 0.2704, 0.5316], ["O", 0.4378, 0.1984, 0.7221], ["O", 0.9172, 0.2824, 0.6344], ["O", 0.2005, 0.7673, 0.9049], ["O", 0.969, 0.6597, 0.5996], ["O", 0.8491, 0.808, 0.8732], ["O", 0.9485, 0.8356, 0.6523], ["Hf", 0.1407, 0.0119, 0.8373], ["Hf", 0.4887, 0.5802, 0.8324], ["O", 0.0648, 0.9602, 0.9029], ["Pr", 0.1935, 0.7036, 0.8158], ["O", 0.9426, 0.28, 0.733], ["O", 0.4458, 0.899, 0.696], ["O", 0.0961, 0.5304, 0.7062], ["O", 0.682, 0.3614, 0.6326], ["Hf", 0.4885, 0.9386, 0.8436], ["O", 0.5632, 0.0334, 0.5573], ["O", 0.8143, 0.0661, 0.6427], ["O", 0.0437, 0.851, 0.8274], ["O", 0.0284, 0.3317, 0.8056], ["O", 0.7692, 0.8196, 0.5845], ["O", 0.9992, 0.3113, 0.8982], ["O", 0.1332, 0.1269, 0.476], ["O", 0.5066, 0.0995, 0.8744], ["O", 0.5874, 0.6228, 0.8822], ["O", 0.9249, 0.5136, 0.4904], ["Hf", 0.062, 0.8213, 0.6026], ["O", 0.7445, 0.4974, 0.9439], ["O", 0.1286, 0.6127, 0.9742], ["O", 0.3693, 0.8116, 0.9761], ["O", 0.3932, 0.6495, 0.6454], ["O", 0.0859, 0.5421, 0.7986], ["O", 0.1719, 0.697, 0.6322], ["O", 0.7547, 0.2905, 0.4838], ["O", 0.847, 0.0317, 0.771], ["Hf", 0.4044, 0.9536, 0.5459], ["O", 0.6703, 0.8732, 0.6581], ["Hf", 0.3331, 0.8789, 0.923], ["Hf", 0.8118, 0.695, 0.6374], ["Hf", 0.0204, 0.134, 0.9097], ["Pr", 0.6156, 0.6925, 0.55], ["O", 0.4437, 0.2917, 0.9484], ["N", 0.2291, 0.8831, 0.5709], ["Hf", 0.5403, 0.744, 0.661], ["Pr", 0.8267, 0.9171, 0.7045], ["O", 0.6528, 0.3804, 0.7263], ["O", 0.7865, 0.2364, 0.8071], ["O", 0.0042, 0.7731, 0.5392], ["O", 0.3292, 0.6157, 0.8616], ["O", 0.1113, 0.0843, 0.7825], ["O", 0.3423, 0.3318, 0.5861], ["O", 0.0029, 0.448, 0.5742], ["O", 0.3095, 0.9371, 0.8459], ["N", 0.65, 0.5844, 0.4739], ["Hf", 0.6802, 0.1715, 0.5287], ["N", 0.556, 0.693, 0.7245], ["Hf", 0.5132, 0.0634, 0.6977], ["O", 0.084, 0.1913, 0.5719], ["O", 0.4382, 0.4346, 0.4861], ["O", 0.3323, 0.5161, 0.9544]]}, "definitions": "The barrier for holes is the channel's valence edge less the insulator's, and that for electrons is the insulator's conduction edge less the channel's. By our own rule, the glass's valence edge passes over one filled level for every 20 anions, which in oxides usually puts it 0.2 to 0.7 eV under the highest, and with nitrogen can put it further. Its conduction edge passes over up to as many empty levels that are spread over fewer than ten atoms.", "run_times": ["r²SCAN and HSE06 on the channel's crystal in our DFT code (8 atoms): 41 s on 16 vCPUs (AMD EPYC).", "melt, quench and vibrations of the glass with PET-MAD, 6 runs (98 atoms): 1,016 to 1,277 s each on 4 vCPUs (Intel Xeon).", "r²SCAN relaxation of the glass in our DFT code, 6 runs (98 atoms): 283 to 910 s each on 16 vCPUs (AMD EPYC, Intel Xeon).", "levels of the glass in our DFT code, once with HSE06 and twice with dielectric-dependent PBE0, 6 runs (98 atoms): 601 to 1,090 s each on 16 vCPUs (Intel Xeon).", "melt and quench of the insulator on the channel with PET-MAD, 10 runs (226 atoms): 621 to 1,468 s each on 16 vCPUs (AMD EPYC, Intel Xeon).", "r²SCAN relaxation of the stack in our DFT code, 10 runs (226 atoms): 269 to 1,190 s each on 16 vCPUs (AMD EPYC, Intel Xeon)."]}